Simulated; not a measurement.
{"formula": "ZnWO4", "space_group": "P2_1/c", "property": "lattice thermal conductivity", "of": {"temperature_K": 300}, "method": {"name": "harmonic phonons by finite displacements in r²SCAN", "program": "Our DFT code for the forces and phonopy 4.13 for the interpolation, with our own scripts for the force constants and sums", "known_error": "In our tests of r²SCAN, 11 of 136 crystals with a measured structure had an imaginary mode, and in 7 crystals whose lowest mode was at 20i to 73i cm⁻¹, VASP's lay within 9 cm⁻¹ of it."}, "notes": ["Wavevectors q are in the reciprocal axes of the conventional cell.", "The values leave out spin–orbit coupling."], "caution": "The crystal's structure or ground state is in some doubt; see the notes after the results.", "values": {"conductivity_W_per_m_K": null}, "structure": {"cell": {"a": 5.543, "b": 4.673, "c": 5.565, "beta": 112.39}, "sites": [["Zn", "2a", 0, 0, 0], ["W", "2d", 0.5, 0, 0.5], ["O", "4e", 0.1815, 0.1894, 0.3835], ["O", "4e", 0.3667, 0.7208, 0.6833]], "relaxed_in": "r²SCAN", "starting_structure": "a calculated one from the Alexandria database"}, "ground_state": {"method": "r²SCAN", "program": "our DFT code", "energy_above_hull_meV_per_atom": 105, "magnetic_order": "none"}, "notes_on_the_results": {"notes": ["No conductivity was calculated, since the Boltzmann equation needs every phonon to be real.", "There are imaginary modes at 4 of the 8 wavevectors that were calculated. The lowest calculated mode is 180i cm⁻¹ at q = (1/2, 0, 0). It has 67% of its kinetic energy on O and 33% on W, and moves the atoms mostly along c. O moves furthest. So the crystal would distort at 0 K, unless zero-point motion prevents it. Heat can make such a structure stable, which harmonic phonons can't show.", "The remaining notes are on the crystal's structure and ground state.", "The crystal lies 105 meV per atom above another structure of this formula, a measured one (COD 1520641) in space group P2/c.", "At its size, the gap in r²SCAN is typically 20 to 40% too narrow, by our tests, and can be under half the real one."]}, "run_times": {"this_property": ["Our DFT code, r²SCAN single point, 25 runs (12 atoms, 192 k-points): 19 to 29 s each on 4 vCPUs (AMD EPYC), summing to 11 min.", "Our DFT code, r²SCAN single point, 66 runs (24 atoms, 96 k-points): 10 to 19 s each on 16 vCPUs (AMD EPYC), summing to 17 min.", "Our DFT code, r²SCAN DFPT permittivity and Born charges with their ground state (12 atoms, 180 k-points, further k-points of its own for the field's response): 51 s on 16 vCPUs (AMD EPYC).", "phonopy, phonon spectrum and thermal properties from given force constants (12 atoms): 4 s on 4 vCPUs (AMD EPYC).", "phonopy, phonon density of states from given force constants (12 atoms): 2 s on 4 vCPUs (AMD EPYC).", "Together these used 5.6 vCPU-hours."]}}